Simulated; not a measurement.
{"formula": "Mg2Ge0.486Si0.514", "space_group": "Fm-3m", "property": "random alloy", "of": {"alloy": "Mg2Ge1-xSix", "x": 0.514}, "method": {"name": "r²SCAN on a special quasirandom cell of 105 atoms, at 0 K and without the entropy of mixing; the gap is HSE06's without spin–orbit coupling, self-consistent on one k-point, plus what a dense mesh adds in the end members, and with degenerate band edges averaged", "program": "The DFT code, and icet 4.0 for the arrangement", "known_error": "In our tests on 27 semiconductors to which it gave under 1 eV, HSE06 missed the measured gap by 0.2 eV on average; in 15 alloys, mostly of tetrahedral semiconductors, its bowing was 0.2 eV off on average."}, "notes": ["The distances are means over each shared site's 8 nearest atoms.", "The formation energy is relative to hcp Mg, diamond Ge and diamond Si.", "Our list of phases has no other structure of this formula, so none was compared."], "structure": {"cell": {"a": 6.351}, "sites": [["Mg", "8c", 0.25, 0.25, 0.25], [{"Ge": 0.486, "Si": 0.514}, "4a", 0, 0, 0]], "relaxed_in": "r²SCAN", "starting_structure": "one between the relaxed Mg2Ge and Mg2Si, both begun in the structure of Mg2Ge, which is a measured one from the Crystallography Open Database"}, "values": {"band_gap_eV": 0.53, "band_gap_with_spin_orbit_eV": 0.49, "gap_type": "indirect", "valence_top_at": "Γ", "conduction_bottom_at": "X", "bowing_at_this_x_eV": 0.02, "end_members_gaps_in_this_structure_eV": {"Mg2Ge": 0.51, "Mg2Si": 0.56}, "mixing_energy_meV_per_atom": 0.0, "interaction_parameter_eV_per_shared_site": 0.0, "formation_energy_eV_per_atom": -0.275, "density_g_per_cm3": 2.55, "volume_Å3_per_atom": 21.35, "volume_above_vegards_law_percent": 0.0, "mean_nearest_neighbour_distances_Å": {"Mg–Ge": 2.75, "Mg–Si": 2.75}}, "ground_state": {"method": "r²SCAN", "program": "dft", "energy_above_hull_meV_per_atom": 0}, "notes_on_the_results": {"notes": ["The gap with spin–orbit coupling is HSE06's, less the 0.04 eV that the coupling takes from r²SCAN's gap in this cell.", "The structure is the supercell's average, in Mg2Ge's symmetry, and the atoms lie up to 0.01 Å from its sites. A learned potential took the relaxation's first steps, and DFT finished it."]}, "run_times": {"this_property": ["The learned potential PET-MAD, first guess at the structure, which DFT may not use, 2 runs (3 atoms): 13 to 15 s each on 4 vCPUs (AMD EPYC).", "r²SCAN single point, 6 runs (3 atoms): from 5 s (5×5×5 k-mesh, spin-polarised) to 7 s (280 k-points) on 4 vCPUs (AMD EPYC), summing to 33 s.", "r²SCAN relaxation, 2 runs (3 atoms, 7×7×7 k-mesh): 5 s (2 steps) and 5 s (4 steps) on 4 vCPUs (AMD EPYC).", "r²SCAN relaxation (105 atoms, 2×2×2 k-mesh, 3 steps): 1.7 min on 16 vCPUs (AMD EPYC).", "r²SCAN single point with band energies, 9 runs (3 atoms): from 2 s (7×7×7 k-mesh, bands at 11 k-points) to 5 s (7×7×7 k-mesh, bands at 17 k-points) on 4 vCPUs (AMD EPYC), summing to 35 s.", "r²SCAN single point with band energies (105 atoms, 1 k-point, bands at 4 k-points): 31 s on 16 vCPUs (AMD EPYC).", "The learned potential PET-MAD, relaxations of the shaken end members, with the choice of their supercell (105 atoms): 46 s on 4 vCPUs (AMD EPYC).", "HSE06 single point with band energies, 4 runs (3 atoms, bands at 3 k-points): from 8 s (35 k-points) to 11 s (6×6×6 k-mesh) on 16 vCPUs (AMD EPYC), summing to 38 s.", "icet and the learned potential PET-MAD, search for a special quasirandom structure, and its relaxation to start DFT from (105 atoms): 39 s on 4 vCPUs (AMD EPYC).", "r²SCAN+SOC single point with band energies, 2 runs (3 atoms, 35 k-points, bands at 3 k-points): 5 to 6 s each on 4 vCPUs (AMD EPYC).", "r²SCAN+SOC single point with band energies (105 atoms, 1 k-point, bands at 2 k-points): 1.7 min on 16 vCPUs (AMD EPYC).", "HSE06 single point with unfolded bands (105 atoms, 1 k-point, bands at 2 k-points): 13 min on 32 vCPUs (AMD EPYC).", "Together these used 8.3 vCPU-hours.", "Its runs, timed or not, include those on its pure end members."]}}